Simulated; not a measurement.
{"formula": "In3Ga3Sn", "space_group": "R-3", "property": "Bader charges", "method": {"name": "r²SCAN, with Bader's analysis of the density", "program": "our DFT code", "known_error": "In our tests on over 100 crystals, our DFT code's and VASP's mean charges of an element differed by 0.01 e in the median, and by about 0.3 e at most, in perchlorates, where our DFT code's match a calculation with all the electrons."}, "notes": ["A Bader charge is not an oxidation state: in a salt it's usually smaller, and in an alloy it also counts how the atoms share the space.", "Our own script averages the atoms' charges, and gives any maximum of the density on a bond between two like atoms of a non-metal or metalloid to those atoms.", "Electrons between the atoms, as in an electride, count as an atom's unless the density has a maximum there.", "The values leave out spin–orbit coupling.", "The remaining notes are on the crystal's structure and ground state.", "r²SCAN puts grey tin, the reference for Sn, about 0.1 eV per atom too far below white tin, the metal (against the real difference in Mehl et al., arXiv:2010.07168). So a metal's formation energy can be about 0.1 eV too high for each Sn atom, as our fit to measured intermetallics also finds, with a wide scatter. That changes its energy above the hull only where elemental Sn is a competing phase."], "caution": "The crystal's structure or ground state is in some doubt; see the notes after the results.", "structure": {"cell": {"a": 8.206, "c": 17.119}, "sites": [["In", "18f", 0.1119, 0.2544, 0.4214], ["Ga", "18f", 0.1269, 0.28, 0.9465], ["Sn", "6c", 0, 0, 0.1794]], "relaxed_in": "r²SCAN", "starting_structure": "a calculated one from the Alexandria database"}, "values": {"mean_charges_e": {"In": 0.08, "Ga": -0.06, "Sn": -0.06}, "mean_basin_volumes_Å3": {"In": 25.2, "Ga": 21.0, "Sn": 27.9}}, "ground_state": {"method": "r²SCAN", "program": "our DFT code", "energy_above_hull_meV_per_atom": 108, "magnetic_order": "none"}, "notes_on_the_results": {"notes": ["The remaining notes are on the crystal's structure and ground state.", "The crystal's relaxation moved far from the starting structure.", "Started from a learned potential's guess instead, DFT relaxes the crystal into another form, with space group R-3 and 25.58 Å³ per atom, which is 6 meV per atom lower, and which the energy above the hull doesn't count."]}, "run_times": {"this_property": ["Our DFT code, r²SCAN single point with Bader charges (14 atoms, 324 k-points): 16 s on 16 vCPUs (AMD EPYC)."]}}